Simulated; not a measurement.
{"formula": "K2MgPa2Se6", "space_group": "C2/m", "property": "effective masses", "method": {"name": "r²SCAN+rVV10 without spin–orbit coupling or phonons, as the bare bands' conductivity masses, averaged over each edge's carriers at 300 K", "program": "The DFT code and BoltzTraP2 26.3.1"}, "notes": ["A carrier's mass is the harmonic mean over directions.", "The distance to the next band is the least at one k-point, among the states within 0.1 eV of the edge.", "The moments are held in their order, which a real crystal may have lost at 300 K. Another order, even of nearly the same energy, can halve or double a heavy mass.", "Values are capped at 50 mₑ. A heavier mass is only rough, and the interpolation's noise can make it far too light.", "In reality an actinide's 5f bands are much changed by spin–orbit coupling and by correlation, which are left out, so the figures for any edge that is made of them are only a rough guide.", "Coordinates of k are in the reciprocal axes of the conventional cell.", "The remaining notes are on the crystal's structure and ground state.", "Few compounds of Pa have been made, so a missing competing phase is likelier than usual.", "A partly filled 5f shell has several states in r²SCAN, and a calculation can end in one that is up to 0.1 eV per atom above the lowest, with another gap and another ranking of the magnetic orders.", "r²SCAN puts the filled 5f levels of protactinium too high and the empty ones too low, so the real gap may be much wider than r²SCAN's.", "With spin–orbit coupling a gap in r²SCAN+rVV10 is usually too narrow, so it needn't be nearer the real one than the gap without.", "r²SCAN+rVV10 can choose the wrong magnetic order, or give one to a crystal that really has none."], "caution": "Some of these results are doubtful; see the notes after them.", "values": {"electron_mass_mₑ": 3.6, "electron_masses_by_direction_mₑ": {"at 5° from a": 2.6, "along b": 2.8, "at 5° from the normal to the ab plane": 13}, "electron_density_of_states_mass_mₑ": 4.8, "effective_density_of_conduction_states_at_300_K_per_cm3": 2.6e+20, "conduction_bottom_at": "near k = (0.34, 1, −0.36)", "distance_to_the_next_conduction_band_of_its_spin_eV": 0.07, "hole_mass_mₑ": "over 50", "hole_masses_by_direction_mₑ": {"along c": "over 50", "along b": "over 50", "normal to the bc plane": "over 50"}, "hole_density_of_states_mass_mₑ": 29, "effective_density_of_valence_states_at_300_K_per_cm3": 4e+21, "valence_top_at": "Γ", "distance_to_the_next_valence_band_of_its_spin_eV": 1.89}, "structure": {"cell": {"a": 7.161, "b": 12.409, "c": 8.043, "beta": 107.14}, "sites": [["K", "4g", 0, 0.1663, 0], ["Mg", "2c", 0, 0, 0.5], ["Pa", "4h", 0, 0.3337, 0.5], ["Se", "4i", 0.2576, 0, 0.2988], ["Se", "8j", 0.2325, 0.1649, 0.7037]], "relaxed_in": "r²SCAN+rVV10", "starting_structure": "a calculated one from the Alexandria database"}, "ground_state": {"method": "r²SCAN+rVV10", "program": "dft", "energy_above_hull_meV_per_atom": 30, "magnetic_order": "antiferromagnetic"}, "notes_on_the_results": {"notes": ["Holes, whose edge lies at Γ: 310 mₑ along c, 620 along b and 860 normal to the bc plane, with a harmonic mean of 500. Their density-of-states mass, with all bands and valleys, is 29.2 mₑ. At the edge's own wavevector, the next band of its spin lies 1.90 eV lower. Among the states within 0.1 eV of the edge, that vertical distance falls to about 1.89 eV.", "HSE06 puts the valence top at zone-boundary point k = (0, 1, 0), so the holes' masses may differ from these.", "The gap of these bands, 0.78 eV, is well under HSE06's, 2.19, so their edges may be other states than the real ones, or have other shapes.", "The remaining notes are on the crystal's structure and ground state.", "The ground state's moments on protactinium are the spins alone, without the orbital moments that spin–orbit coupling brings. The real moments on protactinium, and their order, may be quite different, or they may vanish."], "on_the_method": {"known_error": "We have no test on magnets or on bands as narrow as its electrons' and holes', whose masses depend strongly on the functional, and whose real carriers often hop as small polarons."}}, "run_times": {"this_property": ["r²SCAN+rVV10 single point with band energies, 6 runs (11 atoms, 108 k-points, spin-polarised): from 13 s (bands at 1 k-point) to 2.3 min (bands at 320 k-points) on 16 vCPUs, summing to 7.9 min.", "BoltzTraP2, band interpolation and Boltzmann transport (11 atoms, 10 bands, 269 irreducible k-points): 5 s on 4 vCPUs (AMD EPYC).", "Together these used 2.1 vCPU-hours."]}}